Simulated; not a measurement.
{"formula": "RhIn2", "space_group": "P4/mmm", "property": "surface energy and work function", "of": {"face": "(1 1 1)", "termination": "RhIn2, with RhIn2 at 2.21 Å beneath it as cut"}, "method": {"name": "r²SCAN on a slab", "program": "dft", "known_error": "In our r²SCAN tests, work functions were 0.2 eV too low on average and up to 0.7 (37 faces of 16 crystals), and five elements' mean surface energies within 21% of measurement; compounds' are untested."}, "notes": ["The surface stress is rough: in our test on one face of a metal, it went from 0.8 to 1.9 N/m with the mesh and the thickness.", "The cut breaks 13.9 In–In (3.01 to 3.24 Å), 13.9 Rh–In (2.74 Å) and 3.5 Rh–Rh (3.01 Å) bonds per nm², for the two new faces together.", "The slab is bare and stoichiometric. A learned potential (PET-OMat) chose its cut and starting positions, from which r²SCAN relaxed it. A reconstruction may have been missed, and no other thickness was tried."], "values": {"surface_energy_J_per_m2": 0.92, "work_function_eV": 4.44, "tensile_surface_stress_averaged_over_directions_N_per_m": 2.4, "outer_atoms_move_out_from_slab_middle_A": {"In": 0.2, "Rh": -0.14}}, "structure": {"cell": {"a": 4.588, "c": 3.008}, "sites": [["Rh", "1a", 0, 0, 0], ["In", "2e", 0, 0.5, 0.5]], "relaxed_in": "r²SCAN", "starting_structure": "a calculated one, made by putting other elements into a structure from the Materials Project or the Crystallography Open Database and relaxing it with the learned potential PET-OMat", "slab": {"atoms": 21, "thickness_A": 15.4, "surface_cell": {"a": 5.49, "b": 5.49, "gamma": 72.5}}}, "ground_state": {"method": "r²SCAN", "program": "dft", "energy_above_hull_meV_per_atom": 17, "magnetic_order": "none"}, "notes_on_the_results": {"notes": ["The remaining notes are on the crystal's structure and ground state.", "The crystal's relaxation began in space group I4/mcm with 6 atoms in the primitive cell, and ended within 0.03 Å of the higher symmetry of space group P4/mmm."]}, "run_times": {"this_property": ["The learned potential PET-OMat, first guess at the structure, which DFT may not use (3 atoms): 6 s on 4 vCPUs (Intel Xeon).", "The learned potential PET-OMat, screening and relaxations of candidate slabs, 3 runs (at most 112 atoms): from 44 s (1 face) to 2.0 min (13 faces) on 16 vCPUs, summing to 3.5 min.", "r²SCAN relaxation in a fixed cell, 5 runs (cell with vacuum): from 14 s (15 atoms, 72 k-points, 4 steps) to 53 s (18 atoms, 48 k-points, 4 steps) on 16 vCPUs, summing to 2.5 min.", "r²SCAN single point, 5 runs (cell with vacuum): from 14 s (18 atoms, 100 k-points) to 60 s (15 atoms, 162 k-points) on 16 vCPUs, summing to 3.0 min.", "r²SCAN single point, 4 runs: from 31 s (3 atoms, 3,000 k-points) to 35 s (6 atoms, 1,620 k-points) on 4 vCPUs (Intel Xeon), summing to 2.2 min.", "Together these used 2.6 vCPU-hours.", "These runs were for 5 cuts of its faces together."]}}